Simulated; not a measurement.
{"formula": "BaPdAu", "space_group": "P-6m2", "property": "optical response and colour of a metal", "method": {"name": "r²SCAN", "program": "dft", "known_error": "In our tests on 21 metals, its reflectance near 633 nm missed the measured one by 4 percentage points in the median, but by 19 to 28 in copper, TiN and AuAl₂, and in an earlier test by 38 in VN."}, "notes": ["The spectrum is that of independent particles, without local fields or spin–orbit coupling. The free electrons' damping isn't calculated, but taken as 0.1 eV. The transitions between bands are smeared by 0.1 eV, and their lifetimes, which would smooth peaks and dips, are left out.", "A reflectance is a flat surface's at normal incidence, and the colour is that of its mirror reflection in daylight. They and ε are means over polarisations. The film is free-standing and has that mean ε, and the sunlight is AM1.5G. The sphere is far smaller than the wavelength, and a value for a range is a mean over photon energy. The dip is the lowest clear local minimum from 390 to 750 nm, and its place is only rough.", "r²SCAN puts the filled d bands of Au too high, so any transitions from them begin too low, in a true metal by some tenths of an eV.", "The lowest plasmon is taken as the first energy at which ε₁ rises through zero with an ε₂ under 2, or under 5 if that zero is sharp. The strongest peak of energy loss can lie far higher. Over 8 eV ε₁ often grazes zero, so the plasmon can be many eV wide, and another zero could have counted. Its energy hasn't been tested against measurement."], "values": {"unscreened_plasma_energy_of_free_electrons_eV": 4.03, "least_unscreened_plasma_energy_over_polarisations_eV": 2.57, "polarisation_of_plasmon_and_onset": "across c", "lowest_plasmon_eV": 20.05, "interband_onset_eV": 0.55, "reflectance_percent": {"450 nm": 42, "550 nm": 37, "633 nm": 38, "650 nm": 38}, "permittivity_at_633_nm": {"ε1": 4.0, "ε2": 10}, "dip_in_reflectance": {"wavelength_nm": 580, "reflectance_percent": 36}, "interband_ε2": {"0.5 eV": 0.31, "0.75 eV": 3.5, "1 eV": 7.1, "1.25 eV": 13, "1.5 eV": 11, "2 eV": 9.7, "3 eV": 9.9, "5 eV": 4.7}, "colour_CIELAB": {"L*": 68, "a*": 0, "b*": -5, "C*": 5}, "sunlight_absorbed_by_an_opaque_piece_percent": 57, "daylight_through_a_10_nm_film_percent": 39, "width_of_hyperbolic_range_eV": 0.06, "absorption_of_a_small_sphere_in_water_um2_per_um3": {"400 to 700 nm": 17, "700 to 1350 nm": 8.0}, "mean_interband_ε2_from_800_to_2500_nm": 7.5}, "structure": {"cell": {"a": 4.659, "c": 4.355}, "sites": [["Ba", "1a", 0, 0, 0], ["Pd", "1d", "1/3", "2/3", 0.5], ["Au", "1f", "2/3", "1/3", 0.5]], "relaxed_in": "r²SCAN", "starting_structure": "a calculated one from the Alexandria database"}, "ground_state": {"method": "r²SCAN", "program": "dft", "energy_above_hull_meV_per_atom": 47, "magnetic_order": "none"}, "notes_on_the_results": {"notes": ["The free electrons' plasma energy is 4.03 eV (4.6 across c and 2.6 along c). The plasmon is given for light polarised across c, where the crystal conducts best. That polarisation's ε₁ first rises through zero at 1.00 eV, but with an ε₂ of 11 that is too damped to count as a plasmon. The lowest zero that is sharp, or has little loss, is the plasmon at 20.05 eV. By axis, the lowest plasmons are: none under 8 eV (a zero at 1.00 eV is too damped) across c and 0.71 eV along c.", "Up to 8 eV, the mean ε₂ of the transitions between bands has local peaks of 13 at 1.3 eV and 12 at 2.6 eV. For light polarised across c, the ε₂ of the transitions between bands first reaches 1 at 0.55 eV. A clear window, in which it stays under 1 just above the plasmon, is looked for only where the plasmon lies under 5 eV.", "At 633 nm, depending on the polarisation, it reflects 39% across c and 34% along c, a contrast of 6 points by the unrounded values.", "Between 0.5 and 5 eV, a small sphere of it in water absorbs with its most prominent peak at 0.65 eV, where its cross-section for each volume is 9.9 μm² per μm³ and ε is −3.0 + 2.4i for the polarisation that absorbs most. By 5 eV that cross-section has risen further, to 106. The sphere's plasmon needs ε₁ near −3.5 and a small ε₂.", "From 0.76 eV to 0.82 eV the crystal is hyperbolic: ε₁ is negative for one polarisation and positive for another, and in both larger in size than ε₂. The loss matters least at 0.78 eV, where ε is −13 + 10i across c and 2.6 + 1.8i along c. Its lower end is set by the positive ε₁, and just beyond it ε is 1.5 + 1.8i along c. Its upper end is set by the negative ε₁, and just beyond it ε is −9.7 + 9.9i across c."]}, "run_times": {"this_property": ["r²SCAN single point with independent-particle optics (3 atoms, 10×10×10 k-mesh, 58 bands, k·p interpolation between the k-points): 33 s on 4 vCPUs (AMD EPYC)."]}}